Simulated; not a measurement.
{"formula": "C10H4O2S2", "space_group": "P2_1/c", "property": "effective masses", "method": {"name": "r²SCAN+rVV10 without spin–orbit coupling or phonons, as the bare bands' conductivity masses, averaged over each edge's carriers at 300 K", "program": "The DFT code and BoltzTraP2 26.3.1"}, "notes": ["A carrier's mass is the harmonic mean over directions.", "The distance to the next band is the least at one k-point, among the states within 0.1 eV of the edge.", "Coordinates of k are in the reciprocal axes of the conventional cell."], "caution": "Some of these results are doubtful; see the notes after them.", "values": {"electron_mass_mₑ": 2.5, "electron_masses_by_direction_mₑ": {"along a": 1.7, "along b": 1.9, "normal to the ab plane": 18}, "electron_density_of_states_mass_mₑ": 4.2, "effective_density_of_conduction_states_at_300_K_per_cm3": 2.1e+20, "conduction_bottom_at": "near k = (0.5, 0.47, 0)", "distance_to_the_next_conduction_band_eV": 0.0, "hole_mass_mₑ": 3.5, "hole_masses_by_direction_mₑ": {"at 3° from c": 2.2, "along b": 2.7, "at 3° from the normal to the bc plane": 45}, "hole_density_of_states_mass_mₑ": 4.8, "effective_density_of_valence_states_at_300_K_per_cm3": 2.6e+20, "valence_top_at": "Γ", "distance_to_the_next_valence_band_eV": 0.0}, "structure": {"cell": {"a": 5.466, "b": 5.779, "c": 13.376, "beta": 103.33}, "sites": [["C", "4e", 0.0745, 0.2013, 0.4518], ["C", "4e", 0.0945, 0.5593, 0.6844], ["C", "4e", 0.1112, 0.1015, 0.8945], ["C", "4e", 0.1596, 0.6, 0.0845], ["C", "4e", 0.2532, 0.1045, 0.5414], ["H", "4e", 0.1207, 0.0789, 0.2402], ["H", "4e", 0.2785, -0.0055, 0.9112], ["O", "4e", 0.4618, 0.1878, 0.5771], ["S", "4e", 0.3309, 0.745, 0.1884]], "relaxed_in": "r²SCAN+rVV10", "starting_structure": "a measured one from the Crystallography Open Database"}, "ground_state": {"method": "r²SCAN+rVV10", "program": "dft", "energy_above_hull_meV_per_atom": 273, "magnetic_order": "none"}, "notes_on_the_results": {"notes": ["The remaining notes are on the crystal's structure and ground state.", "Its volume ends 7% smaller than in the measured structure from which it began. The calculation leaves out thermal and zero-point expansion.", "In our tests on crystals of molecules, so narrow a gap in r²SCAN+rVV10 was typically 25 to 40% narrower than HSE06's, which may itself be too narrow."], "on_the_method": {"known_error": "We have no test on crystals of molecules or on bands as narrow as its holes', whose masses depend strongly on the functional, and whose real carriers often hop as small polarons."}}, "run_times": {"this_property": ["r²SCAN+rVV10 single point with band energies, 7 runs (36 atoms, 24 k-points): from 6 s (bands at 19 k-points) to 38 s (bands at 320 k-points) on 16 vCPUs, summing to 2.5 min.", "BoltzTraP2, band interpolation and Boltzmann transport (36 atoms, 9 bands, 536 irreducible k-points): 16 s on 4 vCPUs (Intel Xeon).", "Together these used 42 vCPU-minutes."]}}